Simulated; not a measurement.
{"formula": "Ta3Ru5B2", "space_group": "P4/mbm", "property": "optical response and colour of a metal", "method": {"name": "r²SCAN", "program": "dft", "known_error": "In our tests on 21 metals, its reflectance near 633 nm missed the measured one by 4 percentage points in the median, but by 19 to 28 in copper, TiN and AuAl₂, and in an earlier test by 38 in VN."}, "notes": ["The spectrum is that of independent particles, without local fields or spin–orbit coupling. The free electrons' damping isn't calculated, but taken as 0.1 eV. The transitions between bands are smeared by 0.1 eV, and their lifetimes, which would smooth peaks and dips, are left out.", "A reflectance is a flat surface's at normal incidence, and the colour is that of its mirror reflection in daylight. They and ε are means over polarisations. The film is free-standing and has that mean ε, and the sunlight is AM1.5G. The sphere is far smaller than the wavelength, and a value for a range is a mean over photon energy.", "The lowest plasmon is taken as the first energy at which ε₁ rises through zero with an ε₂ under 2, or under 5 if that zero is sharp."], "caution": "Some of these results are doubtful; see the notes after them.", "structure": {"cell": {"a": 9.395, "c": 2.994}, "sites": [["Ta", "2a", 0, 0, 0], ["Ta", "4g", 0.1763, 0.6763, 0], ["Ru", "2c", 0, 0.5, 0.5], ["Ru", "8j", 0.0712, 0.2182, 0.5], ["B", "4g", 0.3787, 0.8787, 0]], "relaxed_in": "r²SCAN", "starting_structure": "a calculated one from the Materials Project"}, "values": {"unscreened_plasma_energy_of_free_electrons_eV": 2.63, "least_unscreened_plasma_energy_over_polarisations_eV": 0.84, "polarisation_of_plasmon_and_onset": "along c", "lowest_plasmon_eV": null, "interband_onset_eV": 0.61, "reflectance_percent": {"450 nm": 57, "550 nm": 55, "633 nm": 54, "650 nm": 53}, "permittivity_at_633_nm": {"ε1": 28, "ε2": 24}, "interband_ε2": {"0.5 eV": 3.2, "0.75 eV": 4.5, "1 eV": 9.1, "1.25 eV": 17, "1.5 eV": 20, "2 eV": 25, "3 eV": 32, "5 eV": 17}, "colour_CIELAB": {"L*": 79, "a*": 0, "b*": -1, "C*": 1}, "sunlight_absorbed_by_an_opaque_piece_percent": 46, "daylight_through_a_10_nm_film_percent": 13, "width_of_hyperbolic_range_eV": 0.37, "absorption_of_a_small_sphere_in_water_um2_per_um3": {"400 to 700 nm": 5.6, "700 to 1350 nm": 1.7}, "mean_interband_ε2_from_800_to_2500_nm": 11}, "ground_state": {"method": "r²SCAN", "program": "dft", "energy_above_hull_meV_per_atom": 0, "magnetic_order": "none"}, "notes_on_the_results": {"notes": ["The free electrons' plasma energy is 2.63 eV (0.8 across c and 4.4 along c). The plasmon is given for light polarised along c, where the crystal conducts best. That polarisation's ε₁ first rises through zero at 0.75 eV, but with an ε₂ of 6.5 that is too damped to count as a plasmon. That polarisation has no plasmon up to 24 eV.", "Up to 8 eV, the mean ε₂ of the transitions between bands has a local peak of 32 at 2.9 eV. For light polarised along c, the ε₂ of the transitions between bands first reaches 1 at 0.61 eV.", "At 633 nm, depending on the polarisation, it reflects 52% across c and 57% along c, a contrast of 4 points by the unrounded values.", "Between 0.5 and 5 eV, a small sphere of it in water absorbs with its most prominent peak at 0.72 eV, where its cross-section for each volume is 3.9 μm² per μm³ and ε is −2.8 + 6.8i for the polarisation that absorbs most. By 5 eV that cross-section has risen further, to 31. The sphere's plasmon needs ε₁ near −3.5 and a small ε₂.", "From 0.3 eV, the lowest energy that is looked at, to 0.67 eV the crystal is hyperbolic: ε₁ is negative for one polarisation and positive for another, and in both larger in size than ε₂. The loss matters least at 0.43 eV, where ε is 31 + 5.3i across c and −68 + 23i along c. Its upper end is set by the negative ε₁, and just beyond it ε is −7.4 + 7.5i along c.", "Its free electrons move almost only along one direction. Such a metal often opens a gap by a Peierls distortion, which needs a larger cell or less symmetry than the relaxation allows."]}, "run_times": {"this_property": ["r²SCAN single point with independent-particle optics (20 atoms, 256 k-points, 163 empty bands): 81 min on 4 vCPUs (AMD EPYC)."]}}